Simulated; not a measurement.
{"formula": "K2YNb5O15", "space_group": "Cmmm", "property": "large polarons", "method": {"name": "r²SCAN, by Fröhlich's model and Feynman's solution of it, from the band masses, the Born charges and the vibrations at Γ", "program": "dft", "known_error": "In our tests on six simple semiconductors and halides, the electrons' coupling lay within 20% of the value that follows from measurements in five (listed by Devreese, arXiv:cond-mat/0004497) and was half of it in CuCl (whose measured phonon we took from memory), and holes, edges of d or f bands and compounds of Pb, Bi or Po weren't tested."}, "notes": ["Masses are in electron masses, at the polar phonons' energy from each band edge, and α is the Fröhlich coupling. The model leaves out short-range forces, which can trap a carrier whatever its α.", "Here k is in the reciprocal vectors of the cell that is given.", "The remaining notes are on the crystal's structure and ground state.", "The gap in r²SCAN is typically 20 to 30% too narrow, by our tests."], "caution": "Some of these results are doubtful; see the notes after them.", "structure": {"cell": {"a": 10.312, "b": 15.271, "c": 3.918}, "sites": [["K", "4i", 0, 0.2995, 0], ["Y", "2a", 0, 0, 0], ["Nb", "2c", 0.5, 0, 0.5], ["Nb", "8q", 0.1891, 0.1296, 0.5], ["O", "2b", 0.5, 0, 0], ["O", "4f", 0.25, 0.25, 0.5], ["O", "4h", 0.128, 0, 0.5], ["O", "4j", 0, 0.1617, 0.5], ["O", "8p", 0.1639, 0.1162, 0], ["O", "8q", 0.1346, 0.4073, 0.5]], "relaxed_in": "r²SCAN", "starting_structure": "a calculated one from the Materials Project"}, "values": {"electron_frohlich_coupling": null, "electron_polaron_binding_meV": null, "electron_polaron_mass_m_e": null, "hole_frohlich_coupling": null, "hole_polaron_binding_meV": null, "hole_polaron_mass_m_e": null, "mean_longitudinal_polar_phonon_meV": null}, "ground_state": {"method": "r²SCAN", "program": "dft", "energy_above_hull_meV_per_atom": 17, "magnetic_order": "none"}, "notes_on_the_results": {"notes": ["A vibration at Γ is imaginary, at 212i cm⁻¹, so the crystal would distort. That vibration's kinetic energy is 56% Nb and 44% O.", "ε∞ is 5.41. What follows is for the undistorted crystal, and leaves out any vibration that stays imaginary with the long wave's own field. By the others, 1/ε∞ − 1/ε₀, as a mean over directions, is 0.201, which is over 1/ε∞, as it can be only in an unstable crystal. The longitudinal polar modes that screen most lie between 40 and 112 meV. Of all this, only ε∞ counts as a value.", "Electrons, at a point near k = (0.54, 0, 0): the conductivity mass is 0.59, and α uses ⟨√m⟩² = 0.70. Summed over the polar modes, α is 2.93, and with a mean phonon of 60 meV the length √(ħ/2mω) is 9.5 Å. The polaron is bound by 184 meV, and its mass is 1.1. By direction and band, the masses run from about 0.36 to 2.9 or more, so one mass stands for them only roughly. None of these numbers for the electrons counts as a value, since the crystal would distort.", "Holes, at the zone-boundary point k = (0, 1, 0.5): the conductivity mass is 0.52, and α uses ⟨√m⟩² = 3.6. Summed over the polar modes, α is 6.91, and with a mean phonon of 58 meV the length √(ħ/2mω) is 4.3 Å. The polaron is bound by 461 meV, and its mass is 2.1. With the band's anisotropy, the coupling is taken to add to the polaron's mass as α = 5.08 would in a round band. By direction and band, the masses run from about 0.97 to 25 or more, so one mass stands for them only roughly. The polaron's binding and mass are unsure, since so strongly coupled a carrier may well trap itself and hop, which a large polaron's model doesn't describe. None of these numbers for the holes counts as a value, since the crystal would distort, and since in some directions their band turns back short of the energy at which its mass is fitted, which can make the conductivity mass several times too light, and since in r²SCAN another valley at a point near k = (0.47, 0, 0.5), or a flat stretch of the band, lies within 0.05 eV of their edge, and the model leaves that out."]}, "run_times": {"this_property": ["r²SCAN DFPT Γ-point phonons, permittivity and Born charges with their ground state (23 atoms, 63 k-points, further k-points of its own for the field's response): 2.4 min on 16 vCPUs (Intel Xeon).", "r²SCAN single point with band energies, 2 runs (23 atoms, 40 k-points): 15 s (bands at 56 k-points) and 17 s (bands at 99 k-points) on 16 vCPUs (Intel Xeon).", "r²SCAN single point with band energies, 3 runs (23 atoms, 40 k-points): from 12 s (bands at 1 k-point) to 19 s (bands at 10 k-points) on 4 vCPUs (Intel Xeon), summing to 48 s.", "Together these used 50 vCPU-minutes."]}}